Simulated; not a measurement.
{"formula": "HfAu4Al3", "space_group": "R-3m", "property": "plasma frequency and Fermi velocity", "method": {"name": "r²SCAN", "program": "The DFT code and BoltzTraP2 26.3.1", "known_error": "In our tests on 28 metals, its plasma frequencies missed the measured ones by 13% in the median and were mostly too high, most of all in the magnets Fe and FeSn, at 1.7 and 2.6 times the measured."}, "notes": ["BoltzTraP2 interpolated the bands from 1166 irreducible k-points. The sums over the Fermi surface are at 300 K, without spin–orbit coupling. The plasma frequency is Drude's, unscreened. All electrons are taken to have one mean free path λ, which isn't calculated. Correlations that make electrons heavier are left out."], "structure": {"cell": {"a": 4.396, "c": 24.408}, "sites": [["Hf", "3a", 0, 0, 0], ["Au", "6c", 0, 0, 0.129], ["Au", "6c", 0, 0, 0.3891], ["Al", "3b", 0, 0, 0.5], ["Al", "6c", 0, 0, 0.2535]], "relaxed_in": "r²SCAN", "starting_structure": "a calculated one from the Alexandria database"}, "values": {"plasma_frequency_eV": 4.99, "rms_fermi_velocity_1e5_m_per_s": 7.65, "resistivity_times_mean_free_path_1e-16_ohm_m2": 17.1, "lowest_plasma_frequency_eV": 4.49, "highest_plasma_frequency_eV": 5.22, "resistivity_times_mean_free_path_along_best_axis_1e-16_ohm_m2": 16.3, "resistivity_times_mean_free_path_along_worst_axis_1e-16_ohm_m2": 18.7}, "ground_state": {"method": "r²SCAN", "program": "dft", "energy_above_hull_meV_per_atom": 95, "magnetic_order": "none"}, "notes_on_the_results": {"notes": ["The plasma frequency is 5.22 eV in the ab plane and 4.49 along c, with a root mean square of 4.99. On their own k-mesh, these sums have 0.28 states per eV and atom at the Fermi level.", "The resistivity times λ is 16.3 × 10⁻¹⁶ Ω m² in the ab plane and 18.7 along c, with a harmonic mean of 17.1.", "The remaining notes are on the crystal's structure and ground state.", "The crystal's relaxation began in space group C2/m with 8 atoms in the primitive cell, and ended within 0.03 Å of the higher symmetry of space group R-3m."]}, "run_times": {"this_property": ["r²SCAN single point with band energies, 5 runs (8 atoms, 324 k-points): from 6 s (bands at 148 k-points) to 16 s (bands at 1,166 k-points) on 16 vCPUs (AMD EPYC), summing to 60 s.", "BoltzTraP2, band interpolation and Boltzmann transport, 3 runs (8 atoms, 6 bands): from 18 s (148 irreducible k-points) to 22 s (1,166 irreducible k-points) on 4 vCPUs (Intel Xeon), summing to 58 s.", "Together these used 20 vCPU-minutes."]}}